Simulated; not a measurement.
{"property": "segregation of a dopant, solute or vacancy to a planar fault", "host": "Ru", "host_structure": "fcc", "fault": "coherent twin boundary on (1 1 1)", "guest": "Si on a site of Ru", "series": ["Guests on sites of Ru at the coherent twin boundary on (1 1 1) in fcc Ru"], "definition": "A segregation energy is that of the cell with the guest at a site, less that with it at the reference, 8.7 Å from the fault's middle. A negative one means that the fault binds the guest.", "method": "r²SCAN, with plane waves and PAW, in a fixed periodic cell of 192 sites, in which the faults lie 17 Å apart and the guest 9.3 Å from its images. The learned potential PET-MAD, which knows no charge, relaxed 15 starts, with the guest or its neighbours pushed off each site. r²SCAN relaxed every atom, from each ideal site, keeping each start's symmetry. The plane waves faded out smoothly about a cutoff of 450 eV, with Gaussian smearing of 0.2 eV, and energies are taken to zero width. It was relaxed on 4×4×1 k-points, and its energy is on 7×7×2. The DFT code's search for lower electronic states ran on each final structure, on the coarser mesh, and included magnetic ones. PBEsol and RPBE repeated the main sites as single points on r²SCAN's structures, at 360 and 360 eV. The structures were scaled by 0.996 for PBEsol and 1.012 for RPBE, which brings the pure host to that functional's own volume. There is no spin–orbit coupling, and no vibration or temperature. Neighbours are listed out to 3.27 Å, or to 1.22 times the nearest one's distance if that is more.", "known_errors": "No segregation energy has been checked directly. The changes that they imply in an intrinsic fault's energy missed their check against four measured alloys of Cu and Ag, with 5 to 10% of solute: all fell, as measured, but the median error was 75% (8 mJ/m²), and the three of Cu fell too far. Wider or longer cells, or denser k-meshes, moved the energies of ten substitutional solutes in nonmagnetic elemental metals by 0.005 eV (5%) on average, and at most by 0.02. Larger cells weren't tried in compounds. A search with three times the starts and no symmetry changed one of 13 cases drawn at random, none of them an interstitial, by over 0.01 eV. That was Ni in TiN, by 0.06, which can leave its site in several directions. A metal's expansion is an estimate, corrected by the finer mesh's stress and a guessed stiffness, and can differ by 0.05 Å from its relaxed structure's.", "doubts": ["Some of these results are doubtful; see the notes after them."], "segregation_energy_on_the_site_nearest_the_fault's_middle_eV": {"r2SCAN": 0.034, "PBEsol": 0.036, "RPBE": 0.042}, "agreement": "The methods agree on the sign. They span 0.008, or 21% of their mean size.", "lowest_site_near_the_fault": {"height_ang": -4.36, "segregation_energy_eV": {"r2SCAN": -0.026, "PBEsol": -0.032, "RPBE": -0.024}}, "sites": [{"height_ang": 0.0, "segregation_energy_eV": {"r2SCAN": 0.034, "PBEsol": 0.036, "RPBE": 0.042}, "r2SCAN": {"without_the_guest": {"stacking": "hexagonal", "neighbours_ang": "6 Ru at 2.638, 6 Ru at 2.677", "bader_charge_e": 0.01}, "neighbours_ang": "6 Ru at 2.664, 6 Ru at 2.682", "move_off_the_site_ang": 0.0, "bader_charge_e": 0.32, "segregation_on_the_coarser_mesh_eV": 0.082}}, {"height_ang": -2.14, "segregation_energy_eV": {"r2SCAN": 0.164, "PBEsol": 0.158, "RPBE": 0.153}, "r2SCAN": {"without_the_guest": {"stacking": "cubic", "neighbours_ang": "3 Ru at 2.638, 6 Ru at 2.677, 3 Ru at 2.709", "bader_charge_e": 0.0}, "neighbours_ang": "3 Ru at 2.663, 3 Ru at 2.672, 6 Ru at 2.703", "move_off_the_site_ang": 0.06, "bader_charge_e": 0.3, "segregation_on_the_coarser_mesh_eV": 0.197}}, {"height_ang": -4.36, "segregation_energy_eV": {"r2SCAN": -0.026, "PBEsol": -0.032, "RPBE": -0.024}, "r2SCAN": {"without_the_guest": {"stacking": "cubic", "neighbours_ang": "3 Ru at 2.661, 6 Ru at 2.677, 3 Ru at 2.709", "bader_charge_e": -0.01}, "neighbours_ang": "3 Ru at 2.681, 6 Ru at 2.692, 3 Ru at 2.728", "move_off_the_site_ang": 0.0, "bader_charge_e": 0.27, "segregation_on_the_coarser_mesh_eV": -0.013}}, {"height_ang": -6.53, "segregation_energy_eV": {"r2SCAN": 0.089}, "r2SCAN": {"without_the_guest": {"stacking": "cubic", "neighbours_ang": "3 Ru at 2.661, 6 Ru at 2.677, 3 Ru at 2.682", "bader_charge_e": 0.01}, "neighbours_ang": "3 Ru at 2.680, 9 Ru at 2.693", "move_off_the_site_ang": 0.0, "bader_charge_e": 0.29, "segregation_on_the_coarser_mesh_eV": 0.079}}, {"height_ang": -8.72, "role": "the reference", "stands_at_eV": 0.0, "r2SCAN": {"without_the_guest": {"stacking": "cubic", "neighbours_ang": "6 Ru at 2.677, 6 Ru at 2.682", "bader_charge_e": 0.0}, "neighbours_ang": "12 Ru at 2.696", "move_off_the_site_ang": 0.0, "bader_charge_e": 0.26}}], "change_in_the_fault's_energy_for_each_percent_of_those_sites_mJ_per_m2": {"about": "It's an estimate for dilute guests spread at random, with no segregation. One part sums the energies on the 5 atomic planes of Ru nearest the fault, and is uncertain by about 11.5, from the reference alone. The other is from the fault's own stress, as each per cent changes the lattice by −0.02%, taken as alike along all axes.", "r2SCAN": 8.8, "its_parts": {"from_the_sites": 8.0, "from_the_lattice": 0.8}}, "relaxation_volume_at_the_reference_from_the_cell's_pressure_r2SCAN_ang3": -0.8, "clean_fault_r2SCAN": {"energy_mJ_per_m2": -252, "expansion_along_the_normal_ang": -0.04, "volume_for_each_site_ang3": 13.53}, "perfect_crystal_r2SCAN": {"space_group": "Fm-3m (225)", "unstrained_cell_to_which_the_indices_refer": {"a_ang": 3.786, "b_ang": 3.786, "c_ang": 3.786, "alpha": 90.0, "beta": 90.0, "gamma": 90.0}, "bulk_modulus_at_fixed_shape_and_sites_GPa": 332}, "structures_r2SCAN": {"about": "The atoms are those nearest the guest, in Å from it, with z along the fault's normal.", "cell_ang": [[8.031, -4.636, 0.0], [0.0, 9.273, 0.0], [0.0, 0.0, 34.883]], "at_a_height_of_0.0_ang": ["Si 0.000 0.000 0.000", "Ru 1.320 2.314 0.000", "Ru 2.664 -0.014 0.000", "Ru -1.344 -2.300 0.000", "Ru 1.344 -2.300 0.000", "Ru -2.664 -0.014 0.000", "Ru -1.320 2.314 0.000", "Ru -1.357 0.784 -2.176", "Ru -1.357 0.784 2.176", "Ru 0.000 -1.567 -2.176", "Ru 0.000 -1.567 2.176", "Ru 1.357 0.784 -2.176", "Ru 1.357 0.784 2.176", "Ru -2.677 -1.545 -2.140", "Ru -2.677 -1.545 2.140", "Ru 2.677 -1.545 -2.140", "Ru 2.677 -1.545 2.140", "Ru 0.000 3.091 -2.140", "Ru 0.000 3.091 2.140", "Ru 4.010 0.776 -2.132", "Ru 4.010 0.776 2.132", "Ru -2.677 3.085 -2.132", "Ru -2.677 3.085 2.132", "Ru -1.333 -3.861 -2.132", "Ru -1.333 -3.861 2.132", "Ru 1.333 -3.861 -2.132", "Ru 1.333 -3.861 2.132", "Ru 2.677 3.085 -2.132", "Ru 2.677 3.085 2.132", "Ru -4.010 0.776 -2.132"], "at_the_reference": ["Si 0.000 0.000 0.000", "Ru 1.348 0.778 -2.200", "Ru -1.348 -0.778 2.200", "Ru 1.348 -0.778 2.200", "Ru 0.000 -1.556 -2.200", "Ru 0.000 1.556 2.200", "Ru -1.348 0.778 -2.200", "Ru 1.348 2.335 0.000", "Ru 2.696 0.000 0.000", "Ru -1.348 -2.335 0.000", "Ru 1.348 -2.335 0.000", "Ru -2.696 0.000 0.000", "Ru -1.348 2.335 0.000", "Ru 2.671 1.542 2.185", "Ru -2.671 -1.542 -2.185", "Ru 0.000 -3.084 2.185", "Ru 2.671 -1.542 -2.185", "Ru -2.671 1.542 2.185", "Ru 0.000 3.084 -2.185", "Ru 1.332 0.769 4.359", "Ru -1.332 -0.769 -4.359", "Ru 0.000 -1.538 4.359", "Ru 1.332 -0.769 -4.359", "Ru -1.332 0.769 4.359", "Ru 0.000 1.538 -4.359", "Ru -4.011 -0.775 2.192", "Ru 2.676 3.086 -2.192", "Ru -2.676 -3.086 2.192", "Ru 4.011 0.775 -2.192", "Ru 4.015 2.318 0.000"]}, "notes_on_the_results": {"doubts": ["The two farthest sites differ by 0.089 eV, or 54% of the largest energy near the fault, so the reference is that uncertain."]}, "run_times": ["r²SCAN relaxation of the perfect crystal, in the DFT code (1 atoms): 14 s on 8 vCPUs (AMD EPYC).", "r²SCAN relaxation of a fault, with single points of it and of the perfect crystal, in the DFT code (16 atoms): 452 s on 16 vCPUs (AMD EPYC).", "a search of a guest's sites and forms on the learned potential PET-MAD (192 atoms): 88 s on 16 vCPUs (AMD EPYC).", "r²SCAN runs of the wide cell without a guest, in the DFT code, 2 runs (192 atoms): 412 to 582 s each on 16 vCPUs (AMD EPYC, Intel Xeon).", "r²SCAN relaxation and single point of a guest at one site, in the DFT code, 5 runs (192 atoms): 967 to 2,561 s each on 32 vCPUs (AMD EPYC, AMD EPYC 9755, Intel Xeon).", "PBEsol search for the perfect crystal's volume, in the DFT code (1 atoms): 8 s on 8 vCPUs (AMD EPYC).", "PBEsol single points on r²SCAN's structures, in the DFT code, 4 runs (192 atoms): 751 to 3,095 s each on 16 vCPUs (Intel Xeon, Intel Xeon 6975P-C).", "RPBE search for the perfect crystal's volume, in the DFT code (1 atoms): 7 s on 8 vCPUs (AMD EPYC).", "RPBE single points on r²SCAN's structures, in the DFT code, 4 runs (192 atoms): 941 to 3,078 s each on 16 vCPUs (AMD EPYC, Intel Xeon, Intel Xeon 6975P-C)."]}